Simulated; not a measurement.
{"formula": "W2Mn2Fe2GaAl", "space_group": "P-4m2", "property": "altermagnetism and spin splitting", "method": {"name": "r²SCAN", "program": "The DFT code and BoltzTraP2 26.3.1", "known_error": "Its classing of a given order agreed with a second analysis for all 137 antiferromagnets in our tests, and r²SCAN overstated the largest splitting by 40% in the one metal that we set against photoemission (Yang et al., arXiv:2405.12575)."}, "notes": ["The remaining notes are on the crystal's structure and ground state.", "r²SCAN puts the magnetic metals Cr, Fe and Co too low in energy beside many of their compounds, so one that has been made can seem unstable, most of all where that element is among its competing phases.", "r²SCAN can give a metal moments that are too large, or that the real one lacks, and can choose the wrong order."], "structure": {"cell": {"a": 4.222, "c": 5.941}, "sites": [["W", "1a", 0, 0, 0], ["W", "1c", 0.5, 0.5, 0.5], ["Mn", "2g", 0, 0.5, 0.25], ["Fe", "2g", 0, 0.5, 0.7495], ["Ga", "1b", 0.5, 0.5, 0], ["Al", "1d", 0, 0, 0.5]], "relaxed_in": "r²SCAN", "starting_structure": "a calculated one from the Open Quantum Materials Database"}, "values": {"is_altermagnet": true, "largest_spin_moment_within_a_sphere_μB": 2.46, "wave_type": "d", "mean_splitting_in_the_top_1_eV_of_filled_states_eV": 0.018, "mean_splitting_in_the_bottom_1_eV_of_empty_states_eV": 0.02, "largest_splitting_in_those_filled_states_eV": 0.122, "largest_spin_polarisation_of_a_current_percent": null, "is_clearly_below_other_sorts_of_order": false, "best_other_order_less_best_altermagnet_meV_per_magnetic_atom": 1.0}, "ground_state": {"method": "r²SCAN", "program": "dft", "energy_above_hull_meV_per_atom": 129, "magnetic_order": "antiferromagnetic"}, "notes_on_the_results": {"notes": ["In the calculated order, spins are opposed in 1/3 of the Fe–Mn pairs at 2.98 Å and in 2/3 of the Fe–Fe pairs at 4.21 Å. The real crystal's pattern can be another.", "It is an altermagnet, of d-wave type. No translation or inversion takes one spin's atoms to the other's, but a fourfold rotoinversion does. So the two spins' bands are split, with a sign that changes across two surfaces through Γ. Of the orders that were searched, the best that isn't an altermagnet lies within 4 meV per Mn or Fe atom of it, which is too close to rank. The two oppose about the same shares of the near pairs of spins, so a list of orders by those shares may show them as one. An order that alternates from cell to cell is no altermagnet. For each of the 5 distinct ways to double the cell, the one that is most like this order was also run, with no atom moved from this order's own relaxed structure. The lowest of those, which alternates across the (110) planes, lies within 4 meV per Mn or Fe atom of it, which is too close to rank. The energy that is given for the best other order counts the lowest of the doubled cells too.", "The splittings leave out spin–orbit coupling, and are between each band and the same band of the other spin at its k-point. A mean splitting is over a mesh of 1,009 k-points that is skewed to keep off the planes where symmetry allows no splitting. The largest splitting found in the top 1 eV of the filled states is 0.12 eV, between −0.19 and −0.07 eV from the Fermi level, at a point near k = (0.22, 0.03, 0.48). Bands are paired in order of energy, which understates a splitting where they cross. By BoltzTraP2, at 300 K and with one relaxation time for both spins, a current is polarised by 0% at most, which is less than the k-mesh resolves. Here k is in the reciprocal axes of the conventional cell."]}, "run_times": {"this_property": ["r²SCAN single point with band energies (8 atoms, 810 k-points, bands at 504 k-points, spin-polarised): 30 s on 16 vCPUs (AMD EPYC).", "BoltzTraP2, band interpolation and Boltzmann transport for one spin (8 atoms, 7 bands, 324 irreducible k-points): 4 s on 16 vCPUs (Intel Xeon).", "r²SCAN single point (8 atoms, 512 k-points, spin-polarised): 39 s on 4 vCPUs (AMD EPYC).", "r²SCAN single point, 5 runs (16 atoms, 256 k-points, spin-polarised): 19 to 80 s each on 16 vCPUs (AMD EPYC), summing to 3.2 min.", "Together these used 64 vCPU-minutes."]}}